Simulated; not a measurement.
{"formula": "NiTa2O6", "space_group": "P4_2/mnm", "property": "relaxed structure and ground state", "method": {"name": "PBE0", "program": "dft", "in_general": "The crystal is relaxed with density functional theory in a plane-wave PAW code, using PBE0, a hybrid functional with a quarter of exact exchange, with spin. DFT starts from a learned potential's guess (PET-MAD or PET-OMat) where that lies near the starting structure, and from the starting structure too where the guess goes far. A few collinear magnetic orders are tried wherever a moment survives, and the relaxation keeps the starting symmetry unless such an order lowers it. All this is at 0 K, for perfectly ordered crystals, without zero-point energy, spin–orbit coupling, a Hubbard U or long-range dispersion forces. Here r²SCAN relaxes each crystal first and searches its magnetic orders. PBE0 then relaxes it again on a coarser k-mesh, and its energy is corrected to the usual mesh by the change that r²SCAN shows between the two. In HSE06, where we tested it, that leaves an error of about 2 meV per atom in an insulator, and up to 20 in a metal. Where both functionals give a crystal no moments and a gap of over 0.15 eV, and r²SCAN shows that the coarser mesh displaces its structure, that is corrected in the same way.", "caveats": ["Elemental Ni's magnetic order and energy are in doubt, since its d orbitals have several states. In our tests in HSE06, a ferromagnet of lower symmetry lay 0.05 eV per atom below the cubic one that was compared."]}, "notes": ["Elemental Ni's magnetic order and energy are in doubt, since its d orbitals have several states. In our tests in HSE06, a ferromagnet of lower symmetry lay 0.05 eV per atom below the cubic one that was compared."], "structure": {"cell": {"a": 4.728, "c": 9.103}, "sites": [["Ni", "2a", 0, 0, 0], ["Ta", "4e", 0, 0, 0.3313], ["O", "4f", 0.311, 0.311, 0], ["O", "8j", 0.2971, 0.2971, 0.3251]], "relaxed_in": "PBE0", "starting_structure": "a measured one from the Crystallography Open Database", "before_relaxation": {"space_group": "P4_2/mnm", "cell": {"a": 4.722, "c": 9.15}, "sites": [["Ni", "2a", 0, 0, 0], ["Ta", "4e", 0, 0, 0.3316], ["O", "4f", 0.307, 0.307, 0], ["O", "8j", 0.297, 0.297, 0.327]]}}, "values": {"volume_Å3_per_atom": 11.31, "density_g_per_cm3": 8.43, "formation_energy_eV_per_atom": -2.668, "band_gap_eV": 5.22, "least_direct_gap_eV": 5.28, "magnetic_order": "antiferromagnetic", "net_spin_moment_μB_per_formula_unit": 0.0, "largest_atomic_spin_moment_μB": 1.73}, "measured": ["Measured at an unlisted temperature: a = 4.722 Å and c = 9.150 Å (Müller-Buschbaum and Wichmann, Zeitschrift für anorganische und allgemeine Chemie, 1986; COD 2002356). The relaxed volume is 0.3% smaller. In the measured cell, the relaxed fractional coordinates put every atom within 0.03 Å of its measured place."], "notes_on_the_results": {"notes": ["Relaxed NiTa₂O₆: space group P4_2/mnm, 18 atoms in the primitive cell, 11.31 Å³ per atom, 8.43 g/cm³", "Neighbours: Ni has 6 O (2 at 2.08 and 4 at 2.09 Å) [NiO₆ octahedron, angles 81 to 99°]. Ta has 6 O (2 at 1.97 and 4 at 1.99 Å) [TaO₆ octahedron, angles 79 to 97°]. O1 has 2 Ta at 1.99 Å and 1 Ni at 2.08 Å. O2 has 2 Ta at 1.97 and 1.99 Å and 1 Ni at 2.09 Å. The shortest Ni–Ta distance is 3.02 Å and Ta–Ta 3.07 Å.", "Formation energy: −2.668 eV per atom, from fcc Ni (space group Fm-3m, antiferromagnetic in the lowest state that our search found in PBE0, unlike the real metal), bcc Ta (space group Im-3m) and O₂ molecules.", "Magnetism: antiferromagnetic, with no net moment. Spins are opposed in half of the Ni–Ni pairs at 4.73 Å and in half at 5.65 Å. The spins form (100) layers 2.4 Å apart, two up and two down. The moments within atomic spheres, whose radii are about 0.4 of each atom's shortest bond and so grow with it, are Ni ±1.73, O2 ±0.03 μB. r²SCAN searched the magnetic orders from six collinear starts, and its best with opposed spins was then relaxed in PBE0, as were parallel spins. In PBE0 it lies 3.1 meV per Ni below them. In r²SCAN itself, the best order with opposed spins lies 6.6 meV per Ni below parallel spins.", "r²SCAN had relaxed the crystal to 11.28 Å³ per atom.", "Band gap (PBE0): 5.22 eV, indirect. The least direct gap is 5.28 eV. That is in the zone of the magnetic cell, which is twice as large as the crystal's primitive cell and folds its bands. On this structure r²SCAN's gap is 2.83 eV, and direct."]}, "run_times": {"this_calculation": ["r²SCAN single point, 11 runs: from 8 s (18 atoms, 36 k-points, light settings) to 77 s (36 atoms, 18 k-points, spin-polarised, light settings) on 4 vCPUs (AMD EPYC), summing to 6.3 min.", "r²SCAN single point, 5 runs (spin-polarised): from 9 s (36 atoms, 3×3×3 k-mesh, light settings) to 41 s (36 atoms, 96 k-points) on 16 vCPUs (AMD EPYC), summing to 2.4 min.", "r²SCAN relaxation (18 atoms, 75 k-points, spin-polarised, 6 steps): 22 s on 16 vCPUs (AMD EPYC).", "PBE0 single point, 4 runs (spin-polarised): from 69 s (18 atoms, 32 k-points) to 9.2 min (36 atoms, 16 k-points) on 16 vCPUs (AMD EPYC), summing to 18 min.", "PBEsol+U single point, 2 runs (spin-polarised): 13 s (18 atoms, 18 k-points) and 48 s (36 atoms, 12 k-points) on 4 vCPUs (AMD EPYC).", "PBE0 relaxation, 2 runs (spin-polarised, 5 steps): 2.9 min (18 atoms, 32 k-points) and 15 min (36 atoms, 16 k-points) on 16 vCPUs (AMD EPYC).", "r²SCAN single point with band energies, 3 runs (36 atoms, 90 k-points, spin-polarised): from 55 s (bands at 16 k-points) to 1.8 min (bands at 56 k-points) on 16 vCPUs (AMD EPYC), summing to 3.6 min.", "PBE0 single point with band energies (36 atoms, 45 k-points, bands at 3 k-points, spin-polarised): 4.8 min on 32 vCPUs (AMD EPYC).", "Together these used 15 vCPU-hours."]}}